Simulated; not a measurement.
{"formula": "Ag3WO3F3", "space_group": "R3", "property": "Seebeck coefficient against doping and temperature", "of": {"carriers": "electrons"}, "method": {"name": "Boltzmann equation at a constant relaxation time, on r²SCAN's bands with spin–orbit coupling", "program": "The DFT code and BoltzTraP2 26.3.1", "known_error": "In our only tests with gaps over 1 eV in r²SCAN, on three oxides and TiCoSb, whose gaps reach 2.2 eV, it fell short of all 14 measured coefficients, typically by a third."}, "notes": ["BoltzTraP2 interpolated the bands from 210 k-points that symmetry leaves distinct, and misses further points near the edges by about 1 meV.", "Each mass is that of one parabolic band with as many electrons and the same conductivity or Seebeck coefficient.", "The values without an axis are for grains of all orientations side by side.", "While one sign of carrier conducts, the coefficient depends on how the relaxation time changes with energy, and not on its length. The second set of values has scattering in proportion to the density of states, which in doped crystals missed measurements by more, nearly always falling short, and sometimes had the wrong sign.", "The highest power factor is sought among the dopings of 10¹⁷ to 10²¹ per cm³ that give the coefficient the carriers' own sign, and leave the Fermi level within 0.5 eV of the gap.", "Doping only moves the Fermi level in the static crystal's bands, which is crude at 10²¹ per cm³. Phonon drag and polarons are left out, and whether the crystal can be so doped or so heated isn't calculated.", "The remaining notes are on the crystal's structure and ground state.", "r²SCAN puts Cu's and Ag's filled d levels too high, so such a compound's gap is typically 0.8 to 1.5 eV too narrow, and can close."], "caution": "The crystal's structure or ground state is in some doubt; see the notes after the results.", "values": {"net_doping_per_cm3": [1e+18, 1e+19, 1e+20, 1e+21], "seebeck_coefficient_microvolt_per_K": {"300 K": [-446, -253, -92, -24], "600 K": [-538, -341, -159, -48], "900 K": [-593, -396, -207, -70]}, "seebeck_coefficient_with_scattering_by_density_of_states_microvolt_per_K": {"300 K": [-396, -206, -61, -5], "600 K": [-486, -290, -114, -11], "900 K": [-537, -340, -154, -22]}, "seebeck_coefficient_by_axis_microvolt_per_K": {"a": {"300 K": [-447, -253, -93, -26], "600 K": [-539, -342, -160, -51], "900 K": [-595, -398, -209, -74]}, "c": {"300 K": [-444, -250, -89, -14], "600 K": [-532, -335, -152, -27], "900 K": [-582, -384, -194, -39]}}, "conductivity_over_relaxation_time_1e18_per_ohm_m_s": {"300 K": [0.043, 0.43, 4.1, 33], "600 K": [0.041, 0.41, 4.0, 32], "900 K": [0.039, 0.39, 3.8, 31]}, "conductivity_over_relaxation_time_by_axis_1e18_per_ohm_m_s": {"a": {"300 K": [0.053, 0.53, 5.1, 43], "600 K": [0.051, 0.51, 5.0, 42], "900 K": [0.05, 0.49, 4.8, 41]}, "c": {"300 K": [0.022, 0.22, 2.1, 13], "600 K": [0.021, 0.2, 1.9, 12], "900 K": [0.019, 0.19, 1.8, 11]}}, "fermi_level_above_the_conduction_band_bottom_eV": {"300 K": [-0.07, 0.0, 0.1, 0.45], "600 K": [-0.19, -0.07, 0.08, 0.44], "900 K": [-0.34, -0.16, 0.05, 0.42]}, "conductivity_mass_in_electron_masses": {"300 K": [0.66, 0.66, 0.68, 0.86], "600 K": [0.69, 0.69, 0.71, 0.88], "900 K": [0.72, 0.72, 0.74, 0.9]}, "seebeck_mass_in_electron_masses": {"300 K": [0.69, 0.7, 0.71, 0.81], "600 K": [0.71, 0.71, 0.72, 0.81], "900 K": [0.72, 0.72, 0.73, 0.8]}, "highest_power_factor_over_relaxation_time_1e10_W_per_m_K2_s": {"300 K": 3.7, "600 K": 10, "900 K": 19}, "doping_at_that_power_factor_per_cm3": {"300 K": 5e+19, "600 K": 1e+20, "900 K": 3e+20}, "seebeck_coefficient_at_that_power_factor_microvolt_per_K": {"300 K": -133, "600 K": -133, "900 K": -134}, "gap_of_these_bands_eV": 1.87}, "structure": {"cell": {"a": 5.949, "c": 13.728}, "sites": [["Ag", "3a", 0, 0, 0], ["Ag", "3a", 0, 0, 0.2253], ["Ag", "3a", 0, 0, 0.4865], ["W", "3a", 0, 0, 0.7554], ["O", "9b", 0.0261, 0.2817, 0.8123], ["F", "9b", 0.0957, 0.6925, 0.3183]], "relaxed_in": "r²SCAN", "starting_structure": "a calculated one, made by putting other elements into a structure from the Materials Project or the Crystallography Open Database and relaxing it with the learned potential PET-OMat"}, "ground_state": {"method": "r²SCAN", "program": "dft", "energy_above_hull_meV_per_atom": 0, "magnetic_order": "none"}, "notes_on_the_results": {"notes": ["The bands have a gap of 1.87 eV, against a gap of 1.95 eV without spin–orbit coupling.", "Within 0.3 eV of their bottom, the conduction bands have minima at Γ (one valley).", "The remaining notes are on the crystal's structure and ground state.", "The crystal's relaxation moved far from the starting structure."]}, "run_times": {"this_property": ["r²SCAN+SOC single point with band energies, 3 runs (10 atoms, 4×4×4 k-mesh): from 8 s (bands at 8 k-points) to 23 s (bands at 182 k-points) on 16 vCPUs (AMD EPYC), summing to 45 s.", "BoltzTraP2, band interpolation and Boltzmann transport (10 atoms, 18 bands, 210 irreducible k-points): 10 s on 4 vCPUs (AMD EPYC).", "BoltzTraP2, band interpolation and search for valleys (10 atoms, 18 bands, 210 irreducible k-points): 3 s on 4 vCPUs (AMD EPYC).", "Together these used 13 vCPU-minutes."]}}